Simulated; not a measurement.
{"formula": "Ga4GeSb2Se", "space_group": "I-42m", "property": "spin–orbit splittings at the band edges", "method": {"name": "r²SCAN with spin–orbit coupling", "program": "dft", "known_error": "In our tests on 11 semiconductors with no atom heavier than tellurium, r²SCAN's split-off energies were typically 5% under the measured ones (in Carrier and Wei, arXiv:cond-mat/0403409), while its gaps are usually too narrow, and its spin splittings have had only one test against measurement (Sakano et al., arXiv:1205.3005)."}, "notes": ["The bands, and so the gap, were made self-consistent with spin–orbit coupling, with no atom moved.", "The remaining notes are on the crystal's structure and ground state.", "The ground state's two gaps alone don't show whether spin–orbit coupling has inverted the bands.", "With spin–orbit coupling a gap in r²SCAN+rVV10 is usually too narrow, unless the bands are inverted, so it needn't be nearer the real one than the gap without."], "caution": "Some of these results are doubtful; see the notes after them.", "values": {"r²SCAN_gap_without_the_coupling_eV": 0.38, "r²SCAN_gap_with_the_coupling_eV": 0.21, "valence_top_at": "Γ", "conduction_bottom_at": "Γ", "valence_split_off_energy_eV": 0.5, "valence_spin_splitting_meV": 0, "valence_spin_splitting_coefficient_α_eV_Å": 0.06, "conduction_spin_splitting_meV": 0, "conduction_spin_splitting_coefficient_α_eV_Å": 0.06}, "structure": {"cell": {"a": 5.921, "c": 11.855}, "sites": [["Ga", "8i", 0.2395, 0.2395, 0.1182], ["Ge", "2a", 0, 0, 0], ["Sb", "4d", 0, 0.5, 0.25], ["Se", "2b", 0, 0, 0.5]], "relaxed_in": "r²SCAN+rVV10", "starting_structure": "a calculated one from the Alexandria database"}, "ground_state": {"method": "r²SCAN+rVV10", "program": "dft", "energy_above_hull_meV_per_atom": 27, "magnetic_order": "none"}, "notes_on_the_results": {"notes": ["In so narrow a gap the coupling may have inverted the bands, which this calculation doesn't check.", "r²SCAN's gap with the coupling, 0.21 eV, is well under HSE06's with spin–orbit coupling, 0.52, which can make the spin splittings many times too large.", "Without the coupling, the valence edge at Γ has three levels within 51 meV. With it, the second pair of levels there lies 70 meV lower than the first, and the third 536 meV lower. That fits one threefold level which the crystal field has split, with a split-off energy of 499 meV, though the levels' orbitals weren't examined.", "Without the coupling, the conduction edge isn't a threefold level that lies clear of the other bands, so it gets no split-off energy.", "Spins at the valence edge: the band's two branches lie within 1 meV of each other. Near Γ they part by 2αk, with a linear coefficient α of 0.06 eV Å across [0 0 1] and next to nothing along it. The two branches carry next to no spin. What they have is about 1% of a full spin, and its share on one axis, 50%, doesn't count.", "Spins at the conduction edge: the band's two branches lie within 1 meV of each other. Near Γ they part by 2αk, with a linear coefficient α of 0.06 eV Å across [0 0 1] and next to nothing along it. The spins turn the opposite way to k as k goes round the point, in Dresselhaus's pattern. Their component along any one axis makes up at most 50% of their squared length, with each direction of k weighted by its splitting squared.", "The remaining notes are on the crystal's structure and ground state.", "In r²SCAN+rVV10, a gap as narrow as this crystal's is often half the real one, or less."]}, "run_times": {"this_property": ["r²SCAN single point, 2 runs (8 atoms): 5 s (75 k-points) and 13 s (200 k-points) on 4 vCPUs.", "r²SCAN single point with band energies, 3 runs (8 atoms, 147 k-points): from 8 s (bands at 3 k-points) to 21 s (bands at 70 k-points) on 4 vCPUs (AMD EPYC), summing to 37 s.", "r²SCAN+SOC single point with band energies (8 atoms, 75 k-points, with a search for the band edges): 1.8 min on 16 vCPUs (Intel Xeon).", "Together these used 32 vCPU-minutes."]}}